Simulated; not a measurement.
{"formula": "NbVCr", "space_group": "Imma", "property": "orbital make-up of the electronic states", "method": {"name": "r²SCAN, with Löwdin's projections of the states", "program": "our DFT code", "known_error": "In our tests on 61 crystals, our DFT code and VASP agreed within 0.05 eV on a centre and 1 point on a share nine times in ten, but another choice of orbitals often changes a share by 10 to 60% of itself, and typically moves a centre by 0.1 eV, or by 0.3 for an early metal's d and 0.7 for a metal's p."}, "notes": ["Our DFT code projects the states on free atoms' orbitals, made orthogonal by Löwdin's method, and our own script averages over energy, so counts and shares are approximate.", "A shell's centre is the mean energy of the middle 80% of its filled states, over all its element's atoms, and its marks are the means around their 10% and 90% points. Its count includes its share of the bonds, so a formally empty shell has one too.", "Energies are from the Fermi level, and states are counted down to −17 eV. A shell may have gaps between its marks, so its centre is a mean and needn't be a level. Weight in a distant band can pull a mark far out, and the centre too.", "Densities of states are of both spins, and are converged to about 5%, except beside narrow peaks and in dips. Those at the Fermi level are averaged over about 0.1 eV, so beside a steep edge they take in its tail.", "The rest of the states lies in shells that aren't named, such as most elements' outer s, or in no orbital, as between the atoms. Most metals' empty p shells aren't projected on, so their neighbours' counts and shares take in part of that weight.", "The remaining notes are on the crystal's structure and ground state.", "r²SCAN puts the magnetic metals Cr, Fe and Co too low in energy beside many of their compounds, so one that has been made can seem unstable, most of all where that element is among its competing phases."], "caution": "The crystal's structure or ground state is in some doubt; see the notes after the results.", "values": {"filled_shells": {"Nb 4d": {"electrons_per_atom": 4.2, "centre_eV": -1.98, "lower_mark_eV": -3.7, "upper_mark_eV": -0.8}, "V 3d": {"electrons_per_atom": 3.9, "centre_eV": -1.68, "lower_mark_eV": -3.4, "upper_mark_eV": -0.5}, "Cr 3d": {"electrons_per_atom": 5.2, "centre_eV": -1.76, "lower_mark_eV": -3.4, "upper_mark_eV": -0.7}}, "states_at_the_fermi_level_per_eV_per_atom": 0.45, "mean_states_per_eV_per_atom_in_ranges_from_the_fermi_level": {"−1.5 to 0 eV": 1.43, "−0.3 to 0 eV": 0.41, "0 to 0.3 eV": 0.53, "0 to 1.5 eV": 1.06}, "shares_at_the_fermi_level_percent": {"V 3d": 35, "Cr 3d": 35, "Nb 4d": 20, "the rest": 10}, "states_at_the_fermi_level_per_eV_per_atom_of_its_element": {"Nb 4d": 0.26, "V 3d": 0.47, "Cr 3d": 0.47}}, "structure": {"cell": {"a": 4.914, "b": 5.039, "c": 6.996}, "sites": [["Nb", "4e", 0, 0.25, 0.6238], ["V", "4a", 0, 0, 0], ["Cr", "4c", 0.25, 0.25, 0.25]], "relaxed_in": "r²SCAN", "starting_structure": "a calculated one from the Materials Project"}, "ground_state": {"method": "r²SCAN", "program": "our DFT code", "energy_above_hull_meV_per_atom": 23, "magnetic_order": "antiferromagnetic", "kind_of_order_is_decided_in_this_method": false}, "notes_on_the_results": {"notes": ["Within 1.5 eV of the Fermi level the density of states, per eV and atom and averaged over about 0.1 eV, is highest (2.93) at the lower end of that range. Within 1.5 eV of the Fermi level it is lowest (0.41) at −0.20 eV.", "The remaining notes are on the crystal's structure and ground state.", "The magnetic order is undecided, since the lowest states are too close to rank with confidence. DFT often gives a metal weak moments that the real one lacks, so this one's may not be real."]}, "run_times": {"this_property": ["Our DFT code, r²SCAN single point with density of states (6 atoms, 9×9×9 k-mesh, 16×16×16 k-mesh for the density of states, spin-polarised): 78 s on 16 vCPUs (AMD EPYC)."]}}